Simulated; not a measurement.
{"formula": "MgTi2S4", "space_group": "C2/m", "property": "plasma frequency and Fermi velocity", "method": {"name": "r²SCAN", "program": "The DFT code and BoltzTraP2 26.3.1", "known_error": "In our tests on 28 metals, its plasma frequencies missed the measured ones by 13% in the median and were mostly too high, most of all in the magnets Fe and FeSn, at 1.7 and 2.6 times the measured."}, "notes": ["BoltzTraP2 interpolated the bands from 1334 irreducible k-points. The sums over the Fermi surface are at 300 K, without spin–orbit coupling. The plasma frequency is Drude's, unscreened. All electrons are taken to have one mean free path λ, which isn't calculated. Correlations that make electrons heavier are left out.", "These are the figures of the magnetic order that is given, and can change much with that order.", "The remaining notes are on the crystal's structure and ground state.", "Without a U, r²SCAN can turn an insulating sulfide or selenide with moments into a metal, as r²SCAN did GaV₄S₈ in our tests, though most such metals had no gap in HSE06 either.", "r²SCAN can give a metal moments that are too large, or that the real one lacks, and can choose the wrong order."], "caution": "Some of these results are doubtful; see the notes after them.", "values": {"plasma_frequency_eV": 0.97, "rms_fermi_velocity_1e5_m_per_s": 1.71, "resistivity_times_mean_free_path_1e-16_ohm_m2": 98.0, "lowest_plasma_frequency_eV": 0.76, "highest_plasma_frequency_eV": 1.12, "resistivity_times_mean_free_path_along_best_axis_1e-16_ohm_m2": 80.9, "resistivity_times_mean_free_path_along_worst_axis_1e-16_ohm_m2": 157, "spin_polarisation_of_current_percent": 93}, "structure": {"cell": {"a": 13.308, "b": 3.504, "c": 6.077, "beta": 114.9}, "sites": [["Mg", "2a", 0, 0, 0], ["Ti", "4i", 0.2592, 0, 0.2899], ["S", "4i", 0.1225, 0, 0.4588], ["S", "4i", 0.3597, 0, 0.0136]], "relaxed_in": "r²SCAN", "starting_structure": "a calculated one from the Alexandria database"}, "ground_state": {"method": "r²SCAN", "program": "dft", "energy_above_hull_meV_per_atom": 35, "magnetic_order": "ferromagnetic", "kind_of_order_is_decided_in_this_method": false}, "notes_on_the_results": {"notes": ["The plasma frequency is 1.12 eV along b, 0.99 at 3° from the normal to the ab plane and 0.76 at 3° from a, with a root mean square of 0.97.", "The resistivity times λ is 80.9 × 10⁻¹⁶ Ω m² along b, 84.2 at 2° from the normal to the ab plane and 157 at 2° from a, with a harmonic mean of 98.0.", "The mean plasma frequency is 0.95 eV for the majority spin and 0.18 eV for the minority spin, which add in squares. In these sums the two spins have 0.21 and 0.01 states per eV and atom, with root-mean-square velocities of 1.73 and 1.34 × 10⁵ m/s. With one relaxation time, the current's spin polarisation is 93%, in favour of the majority spin.", "In this method it has few carriers, whose number rests on a slight overlap of the bands, so these figures are only rough.", "The remaining notes are on the crystal's structure and ground state.", "Learned potentials relaxed some other structures of this formula and put them higher, and DFT didn't calculate them, so one may still be lower.", "The magnetic order is undecided, since the lowest states are too close to rank with confidence."]}, "run_times": {"this_property": ["r²SCAN single point with band energies, 5 runs (7 atoms, 768 k-points, spin-polarised): from 16 s (bands at 320 k-points) to 26 s (bands at 1,334 k-points) on 16 vCPUs (AMD EPYC), summing to 98 s.", "BoltzTraP2, band interpolation and Boltzmann transport, 3 runs (7 atoms, 6 bands): from 3 s (176 irreducible k-points) to 9 s (1,334 irreducible k-points) on 4 vCPUs (AMD EPYC), summing to 15 s.", "Together these used 27 vCPU-minutes."]}}